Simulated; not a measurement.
{"formula": "GeIrSe", "space_group": "P2_1", "property": "phonon spectrum", "method": {"name": "harmonic phonons by finite displacements in r²SCAN", "program": "The DFT code for the forces and phonopy 4.13 for the interpolation, with our own scripts for the force constants and sums", "known_error": "In our tests of r²SCAN on insulators without moments, the highest optical frequency at Γ, without any longitudinal shift, was typically 1.3% from the measured one (91 crystals) and the entropy at 298 K 1.2% (62), with nine in ten within about 6 and 4%, but one soft polar mode was 30% too low."}, "notes": ["The force constants are from frozen waves at 8 distinct wavevectors, on a superlattice that is at least 12 Å across.", "The LO–TO splitting is from Born charges and ε∞ found by perturbation theory with r²SCAN.", "The optical frequencies at Γ are without the shift of the longitudinal modes.", "The sums over the modes are given whether or not the crystal survives to each temperature, and leave out anharmonicity and thermal expansion.", "An instability between the calculated wavevectors could be missed, as could a weak one to a uniform strain.", "The Debye temperature is that of a Debye spectrum with the same mean frequency, and can lie far from the usual one, which rests on the sound waves.", "The dispersion's lines are in the reciprocal axes of the conventional cell, and run from Γ up to the wave that doubles the primitive cell. A point with * is interpolated, which is least sure for the lowest branches, and can make a real mode imaginary. At ζ = 0 the longitudinal modes have their shift for that direction.", "Wavevectors q are in the reciprocal axes of the conventional cell.", "The values leave out spin–orbit coupling.", "The remaining notes are on the crystal's structure and ground state.", "With spin–orbit coupling a gap in r²SCAN is usually too narrow, so it needn't be nearer the real one than the gap without."], "values": {"has_imaginary_modes": false, "highest_frequency_cm-1": 318, "optical_frequencies_at_gamma_cm-1": [100, 103, 113, 116, 120, 125, 150, 160, 165, 167, 171, 173, 182, 182, 187, 196, 203, 209, 210, 212, 215, 216, 224, 226, 234, 237, 237, 242, 250, 259, 275, 294, 309], "highest_longitudinal_frequency_at_gamma_cm-1": 318, "frequencies_at_zone_boundary_cm-1": {"q = (1/2, 0, 0)": [65, 70, 80, 81, 122, 127, 128, 133, 133, 135, 144, 147, 164, 165, 172, 176, 181, 190, 200, 200, 208, 210, 212, 216, 227, 228, 231, 233, 240, 244, 245, 251, 265, 270, 294, 310], "q = (0, 0, 1/2)": [70, 73, 77, 77, 124, 125, 126, 128, 137, 141, 141, 145, 163, 164, 173, 174, 183, 193, 200, 201, 207, 212, 214, 219, 222, 227, 232, 236, 237, 242, 245, 252, 261, 275, 294, 311], "q = (0, 1/2, 0)": [70, 70, 82, 82, 118, 118, 124, 124, 134, 134, 140, 140, 165, 165, 172, 172, 180, 180, 205, 205, 211, 211, 214, 214, 226, 226, 230, 230, 241, 241, 252, 252, 268, 268, 303, 303], "q = (1/2, 0, 1/2)": [84, 88, 90, 103, 111, 114, 120, 124, 140, 144, 151, 159, 161, 162, 166, 169, 172, 174, 193, 201, 208, 212, 218, 218, 224, 225, 233, 233, 237, 244, 251, 253, 264, 272, 293, 314], "q = (1/2, 1/2, 1/2)": [90, 90, 95, 95, 124, 124, 134, 134, 139, 139, 146, 146, 155, 155, 163, 163, 176, 176, 192, 192, 211, 211, 220, 220, 228, 228, 238, 238, 245, 245, 252, 252, 270, 270, 300, 300], "q = (0, 1/2, 1/2)": [99, 99, 103, 103, 112, 112, 118, 118, 140, 140, 146, 146, 154, 154, 164, 164, 186, 186, 199, 199, 209, 209, 217, 217, 230, 230, 239, 239, 243, 243, 251, 251, 269, 269, 301, 301], "q = (1/2, 1/2, 0)": [100, 100, 108, 108, 112, 112, 115, 115, 141, 141, 146, 146, 153, 153, 164, 164, 185, 185, 203, 203, 206, 206, 219, 219, 228, 228, 238, 238, 243, 243, 249, 249, 267, 267, 301, 301]}, "dispersion_cm-1": {"(ζ, 0, 0)": {"ζ = 0": [0, 0, 0, 101, 103, 113, 116, 120, 125, 150, 160, 165, 167, 173, 176, 182, 185, 190, 196, 204, 209, 210, 213, 216, 217, 226, 231, 234, 237, 242, 246, 253, 259, 275, 294, 311], "ζ = 1/4*": [37, 41, 72, 98, 101, 114, 120, 126, 129, 144, 156, 160, 167, 170, 176, 180, 182, 186, 196, 202, 208, 210, 214, 215, 223, 229, 230, 233, 239, 242, 245, 252, 262, 273, 294, 310], "ζ = 1/2": [65, 70, 80, 81, 122, 127, 128, 133, 133, 135, 144, 147, 164, 165, 172, 176, 181, 190, 200, 200, 208, 210, 212, 216, 227, 228, 231, 233, 240, 244, 245, 251, 265, 270, 294, 310]}, "(0, ζ, 0)": {"ζ = 0": [0, 0, 0, 100, 103, 113, 116, 120, 129, 150, 160, 165, 167, 171, 176, 182, 185, 187, 198, 203, 210, 210, 212, 215, 217, 224, 226, 236, 237, 237, 248, 250, 259, 275, 301, 309], "ζ = 1/4*": [35, 45, 70, 99, 108, 111, 117, 120, 123, 146, 154, 157, 166, 171, 173, 175, 182, 184, 200, 205, 210, 211, 213, 215, 221, 225, 226, 234, 239, 240, 250, 250, 262, 273, 301, 307], "ζ = 1/2": [70, 70, 82, 82, 118, 118, 124, 124, 134, 134, 140, 140, 165, 165, 172, 172, 180, 180, 205, 205, 211, 211, 214, 214, 226, 226, 230, 230, 241, 241, 252, 252, 268, 268, 303, 303]}, "(0, 0, ζ)": {"ζ = 0": [0, 0, 0, 100, 103, 113, 116, 120, 125, 150, 160, 165, 168, 173, 176, 182, 182, 193, 196, 205, 209, 210, 213, 216, 220, 226, 229, 234, 237, 241, 242, 250, 259, 275, 294, 313], "ζ = 1/4*": [39, 41, 73, 93, 101, 118, 120, 124, 128, 145, 156, 161, 165, 170, 175, 177, 183, 188, 200, 204, 209, 211, 213, 218, 223, 225, 230, 234, 237, 241, 244, 251, 260, 275, 294, 312], "ζ = 1/2": [70, 73, 77, 77, 124, 125, 126, 128, 137, 141, 141, 145, 163, 164, 173, 174, 183, 193, 200, 201, 207, 212, 214, 219, 222, 227, 232, 236, 237, 242, 245, 252, 261, 275, 294, 311]}}, "density_of_states": {"bin_width_cm-1": 20, "percent_of_modes": [0, 0, 1, 2, 5, 8, 10, 8, 12, 6, 14, 12, 10, 5, 2, 3]}, "mean_frequency_cm-1": 186, "mean_frequency_by_element_cm-1": {"Ge": 202, "Ir": 152, "Se": 205}, "debye_temperature_of_the_mean_frequency_K": 357, "widest_gap_cm-1": 17, "branch_groups": [{"branches": 34, "range_cm-1": [0, 276], "kinetic_energy_percent": {"Se": 35, "Ir": 35, "Ge": 30}}, {"branches": 2, "range_cm-1": [293, 318], "kinetic_energy_percent": {"Ge": 85, "Ir": 12}}], "zero_point_energy_meV_per_atom": 34.6, "vibrational_free_energy_meV_per_atom": {"50 K": 34, "100 K": 32, "200 K": 16, "298 K": -10, "600 K": -134, "1000 K": -357}, "vibrational_entropy_J_per_K_mol_atoms": {"50 K": 2.0, "100 K": 8.6, "200 K": 21.2, "298 K": 30.2, "600 K": 46.9, "1000 K": 59.5}, "isochoric_heat_capacity_J_per_K_mol_atoms": {"50 K": 5.1, "100 K": 14.3, "200 K": 21.3, "298 K": 23.2, "600 K": 24.5, "1000 K": 24.8}, "isochoric_specific_heat_at_298_K_J_per_g_K": 0.202, "mean_on_site_force_constant_N_per_m": {"Ge": 192, "Ir": 296, "Se": 207}, "rms_displacement_along_one_axis_at_298_K_Å": {"Ge": 0.064, "Ir": 0.053, "Se": 0.06}, "rms_displacement_along_one_axis_at_0_K_Å": {"Ge": 0.036, "Ir": 0.026, "Se": 0.034}, "rms_displacement_by_axis_at_298_K_Å": {"Ge": {"a": 0.064, "b": 0.063, "c": 0.064}, "Ir": {"a": 0.054, "b": 0.053, "c": 0.053}, "Se": {"a": 0.061, "b": 0.059, "c": 0.06}}}, "structure": {"cell": {"a": 6.167, "b": 6.13, "c": 6.267, "beta": 113.92}, "sites": [["Ge", "2a", 0.1481, 0, 0.1285], ["Ge", "2a", 0.345, 0.494, 0.4279], ["Ir", "2a", 0.2708, 0.139, 0.5432], ["Ir", "2a", 0.2771, 0.64, 0.0442], ["Se", "2a", 0.1539, 0.7529, 0.6243], ["Se", "2a", 0.3368, 0.2591, 0.9382]], "relaxed_in": "r²SCAN", "starting_structure": "a calculated one from the Alexandria database"}, "ground_state": {"method": "r²SCAN", "program": "dft", "energy_above_hull_meV_per_atom": 43, "magnetic_order": "none"}, "notes_on_the_results": {"notes": ["The zone's boundary is listed only where a wave doubles the cell. The softest mode there has 57% of its kinetic energy on Ir, 22% on Se and 21% on Ge, and moves the atoms mostly along c.", "The remaining notes are on the crystal's structure and ground state.", "The crystal lies 43 meV per atom above another structure of this formula, one built by analogy with a form of IrGeAs, in space group P2_1/c.", "At its size, the gap in r²SCAN is typically 20 to 40% too narrow, by our tests, and can be under half the real one."]}, "run_times": {"this_property": ["r²SCAN single point (12 atoms, 128 k-points): 46 s on 4 vCPUs (Intel Xeon).", "r²SCAN single point, 162 runs: from 10 s (12 atoms, 128 k-points) to 77 s (24 atoms, 64 k-points) on 16 vCPUs (Intel Xeon), summing to 1.7 h.", "r²SCAN DFPT permittivity and Born charges with their ground state (12 atoms, 5×5×5 k-mesh, further k-points of its own for the field's response): 2.0 min on 16 vCPUs (Intel Xeon).", "phonopy, phonon spectrum and thermal properties from given force constants (12 atoms): 4 s on 4 vCPUs (AMD EPYC).", "phonopy, phonon density of states from given force constants (12 atoms): 2 s on 4 vCPUs (AMD EPYC).", "phonopy, phonon dispersion from given force constants (12 atoms): 2 s on 4 vCPUs (AMD EPYC).", "Together these used 28 vCPU-hours."]}}